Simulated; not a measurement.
{"formula": "Fe0.25Co0.75Si", "space_group": "P2_13", "property": "random alloy", "of": {"alloy": "Fe1-xCoxSi", "x": 0.75}, "method": {"name": "r²SCAN on a special quasirandom cell of 64 atoms, at 0 K and without the entropy of mixing", "program": "The DFT code, and icet 4.0 for the arrangement", "known_error": "We have no test on such alloys, and in our tests on eight alloys of two metals, the mixing energy missed the measured or fitted one by 17 meV per atom on average, and by 48 in Cu–Au."}, "notes": ["The cell's spins were started in the antiferromagnetic order that was found for FeSi. No other start was tried, so a lower state may exist, and a real alloy's spins may be disordered. The mixing energy is taken from each end member's own lowest state, which for CoSi has no moments.", "In our tests on metals, r²SCAN made strong magnets' moments 14% too large on average, and gave moments to many that have no magnetic order, which can also shift a mixing energy.", "The distances are means over each shared site's 13 nearest atoms.", "r²SCAN puts the magnetic metals Cr, Fe and Co too low in energy beside many of their compounds, so one that has been made can seem unstable, most of all where that element is among its competing phases. In our tests, the formation energies of CoSb, Co₂P, Zr₂Co, HfCo₂, FeGe, FeSi and Cr₃Si lay about 0.1 to 0.2 eV per atom above measured ones, but those of Pt's alloys with Cr or Fe (CrPt₃, FePt, FePt₃ and Fe₃Pt) lay about as far below."], "values": {"mixing_energy_meV_per_atom": 1.1, "interaction_parameter_eV_per_shared_site": 0.011, "formation_energy_eV_per_atom": -0.427, "net_spin_moment_μB_per_atom": null, "mean_sizes_of_spin_moments_in_atomic_spheres_μB": {"Co": 0.29, "Fe": 0.86}, "density_g_per_cm3": 6.73, "volume_Å3_per_atom": 10.64, "volume_above_vegards_law_percent": 0.0, "mean_nearest_neighbour_distances_Å": {"Fe–Fe": 2.72, "Fe–Co": 2.7, "Fe–Si": 2.36, "Co–Co": 2.7, "Co–Si": 2.36}}, "structure": {"cell": {"a": 4.399}, "sites": [[{"Fe": 0.25, "Co": 0.75}, "4a", 0.1076, 0.1076, 0.1076], ["Si", "4a", 0.407, 0.407, 0.407]], "relaxed_in": "r²SCAN", "starting_structure": "one between the relaxed FeSi and CoSi, both begun in the structure of FeSi, which is a calculated one from the Materials Project"}, "ground_state": {"method": "r²SCAN", "program": "dft", "energy_above_hull_meV_per_atom": 10}, "notes_on_the_results": {"notes": ["Among measured and predicted phases the hull is of CoSi (P2_13) and FeCoSi2 (P2_1), and lies 9 meV per atom below the end members in this structure, from which the mixing energy is taken.", "The mixing energy takes the end members on the cell's own k-points, and would be 1.1 meV per atom with them on their usual meshes. In our tests on small cells of metals, the k-points left errors of up to 4 meV per atom in the mixing energy.", "Of its spins, 1 of the 8 on Fe ended reversed.", "The cell's net moment of 0.01 μB per atom doesn't count as a value, since it depends on how this one arrangement shares the atoms between the two directions of spin.", "The structure is the supercell's average, in FeSi's symmetry, and the atoms lie up to 0.03 Å from its sites. A learned potential took the relaxation's first steps, and DFT finished it.", "The formation energy is relative to ferromagnetic fcc Co (lower in r²SCAN than its usual form), ferromagnetic bcc Fe and diamond Si.", "Another structure of this formula, one from OQMD in space group R3, is level with the crystal, and has nearly the same volume."]}, "run_times": {"this_property": ["r²SCAN single point, 11 runs: from 7 s (8 atoms, 5×5×5 k-mesh, spin-polarised) to 62 s (16 atoms, 216 k-points, spin-polarised, light settings) on 4 vCPUs, summing to 3.3 min.", "r²SCAN single point, 12 runs (spin-polarised): from 11 s (8 atoms, 500 k-points, light settings) to 45 s (16 atoms, 216 k-points, light settings) on 16 vCPUs (AMD EPYC), summing to 4.4 min.", "r²SCAN relaxation, 4 runs (8 atoms): from 12 s (432 k-points, spin-polarised, 5 steps) to 61 s (250 k-points, spin-polarised, 7 steps) on 4 vCPUs, summing to 2.3 min.", "r²SCAN relaxation, 6 runs (spin-polarised): from 19 s (8 atoms, 250 k-points, 7 steps) to 40 s (8 atoms, 1,024 k-points, 2 steps) on 16 vCPUs, summing to 2.9 min.", "r²SCAN single point (16 atoms, 432 k-points, spin-polarised, light settings): 3.2 min on 16 vCPUs (AMD EPYC).", "r²SCAN single point with band energies (16 atoms, 512 k-points, bands at 372 k-points, spin-polarised): 83 s on 16 vCPUs (AMD EPYC).", "The learned potential PET-OMat, first guess at the structure, which DFT may not use (8 atoms): 8 s on 4 vCPUs (Intel Xeon).", "r²SCAN single point, 7 runs (8 atoms): from 6 s (686 k-points, light settings) to 11 s (9×9×9 k-mesh, spin-polarised, light settings) on 4 vCPUs (AMD EPYC), summing to 57 s.", "r²SCAN single point, 8 runs: from 11 s (16 atoms, 7×7×7 k-mesh, spin-polarised, light settings) to 11 min (64 atoms, 150 k-points, spin-polarised) on 16 vCPUs (AMD EPYC), summing to 15 min.", "r²SCAN relaxation (8 atoms, 432 k-points, 5 steps): 14 s on 4 vCPUs (AMD EPYC).", "r²SCAN relaxation (64 atoms, 64 k-points, spin-polarised, 5 steps): 14 min on 16 vCPUs (AMD EPYC).", "r²SCAN single point with band energies, 2 runs (8 atoms, 9×9×9 k-mesh): 9 s (bands at 9 k-points) and 14 s (bands at 162 k-points) on 4 vCPUs (AMD EPYC).", "r²SCAN single point with band energies (8 atoms, 9×9×9 k-mesh, bands at 508 k-points): 10 s on 16 vCPUs (AMD EPYC).", "The learned potential PET-OMat, relaxations of the shaken end members, with the choice of their supercell (64 atoms): 14 s on 4 vCPUs (Intel Xeon).", "icet and the learned potential PET-OMat, search for a special quasirandom structure, and its relaxation to start DFT from (64 atoms): 23 s on 4 vCPUs (AMD EPYC).", "Together these used 11 vCPU-hours.", "Its runs, timed or not, include those on its pure end members."]}}